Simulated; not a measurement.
{"formula": "InAsS4", "space_group": "I-4", "property": "refractive index and optical absorption", "method": {"name": "r²SCAN+rVV10 by independent particles, moved to HSE06's gap, without excitons, local fields, phonons or spin–orbit coupling", "program": "dft", "known_error": "In our tests on 54 crystals with direct gaps over 1.2 eV, it missed the refractive index measured below the gap by 3% on average, while Abbe numbers were about a quarter too high, and absorption near the edge was often only half the measured."}, "notes": ["The onsets share the error of HSE06's gap. In our tests on 150 semiconductors to which it gave 1 to 4 eV, HSE06 missed the measured gap by 0.3 eV on average, and was up to about 1 eV too narrow in ionic ones.", "Coordinates of k are in the reciprocal axes of the conventional cell.", "The remaining notes are on the crystal's structure and ground state.", "The gap in r²SCAN+rVV10 is typically 20 to 30% too narrow, by our tests."], "values": {"refractive_index_at_long_wavelengths": 2.39, "electronic_permittivity": 5.7, "refractive_index_at_589_nm": 2.53, "refractive_index_at_589_nm_by_polarisation": {"across c": 2.54, "along c": 2.49}, "birefringence_at_long_wavelengths": 0.062, "birefringence_at_589_nm": 0.054, "abbe_number": 13, "onset_of_direct_absorption_at_1_per_μm_eV": 3.38, "onset_above_band_gap_eV": 0.44, "onset_of_direct_absorption_at_10_per_μm_eV": 3.52, "direct_absorption_at_589_nm_per_μm": 0, "efficiency_of_an_ideal_solar_cell_0.5_μm_thick_by_direct_absorption_percent": 1.6}, "structure": {"cell": {"a": 5.703, "c": 9.33}, "sites": [["In", "2a", 0, 0, 0], ["As", "2c", 0, 0.5, 0.25], ["S", "8g", 0.2063, 0.2518, 0.3744]], "relaxed_in": "r²SCAN+rVV10", "starting_structure": "a calculated one from the Alexandria database"}, "ground_state": {"method": "r²SCAN+rVV10", "program": "dft", "energy_above_hull_meV_per_atom": 84, "magnetic_order": "none"}, "notes_on_the_results": {"notes": ["Every transition is moved up by 0.75 eV, which makes the least direct gap 3.31 eV, as in HSE06. The band gap in HSE06 is 2.93 eV, and without phonons nothing is absorbed between the two.", "The transition across r²SCAN+rVV10's least direct gap, at the zone-boundary point k = (0.5, 0.5, 0), is weak: its Kane energy 2|p|²/m is 0.22 eV, as a mean over polarisations (0.33 across c and 0.00 along c). The first transition at that point whose mean Kane energy is 1 eV or more lies 0.52 eV higher.", "The polarisations' onsets lie close together: their spread, from where one reaches 1 per μm to where all do, is 0.01 eV.", "Up to 10 eV, the mean ε₂, smoothed, has 5 peaks, of which the lowest in energy and the most prominent are 6.6 at 4.5 eV, 9.7 at 5.8 eV, 7.3 at 7.0 eV and 6.9 at 7.7 eV.", "Sunlight (AM1.5G) offers 2.2 mA/cm² above the band gap of 2.93 eV, of which a film 500 nm thick on a mirror, with no reflection at its front, absorbs 0.7 by direct transitions. With only the radiative loss of a perfect absorber with that gap, a film's efficiency would be 1.6%. With so indirect a gap a real film also absorbs with a phonon's help, as silicon does, and could be far more efficient."]}, "run_times": {"this_property": ["HSE06 single point with band energies (6 atoms, 4×4×4 k-mesh, bands at 2 k-points): 13 s on 16 vCPUs (AMD EPYC).", "r²SCAN+rVV10 single point with independent-particle optics, 2 runs (6 atoms, 5×5×5 k-mesh): 13 s (1 k-point for the optics, 13 empty bands) and 46 s (29 empty bands) on 4 vCPUs (AMD EPYC).", "Together these used 7.4 vCPU-minutes."]}}